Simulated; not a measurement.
{"material": "Os(0001) on Pt-ended PtCoO₂(0001) (delafossite structure)", "family": "metal films on metallic oxides", "design": {"metal": "Os(0001)", "substrate": "PtCoO2(0001):Pt"}, "interface": "Os(0001) on Pt-ended PtCoO₂(0001) (delafossite structure)", "metal_structure": "hcp", "model": "A clean film on a clean face, at 0 K. It is strained to a common cell with at least six of its atoms to a layer, and never to a smaller one or a multiple of that, even where the two lattices match, so it usually meets the face at many different sites. The work of adhesion is the work to part them, or twice the metal's surface energy if that is less. The contact angle follows from it by the Young–Dupré equation.", "method": "r²SCAN+rVV10 with PAW at 450 eV, in the DFT code. The learned potential PET-MAD searched for the face's reconstruction and the film's placing, and DFT relaxed the lowest that it found, with the ceramic's lower half held and the film's outer layers rigid. There is no dipole correction. Each material's crystal and surface energy, and an insulator's band edges, were calculated once beforehand, and aren't among this design's timed runs.", "check_against_measurements": {"summary": "No measurement of wetting was found for these crystals, so the values are unchecked. On insulating oxides and halides, the same method's changes were 0.73 J/m² off, against 0.84 for predicting none.", "properties": {}}, "warnings": ["This face's ending names its highest atoms, or an ionic crystal's highest cation, which needn't make up its whole outer plane."], "caution": "Some of these results are doubtful; see the notes after them.", "work_of_adhesion_J_per_m2": 6.1, "work_to_part_J_per_m2": 6.1, "work_to_part_before_sides_relax_J_per_m2": 6.29, "work_to_part_by_PET_MAD_J_per_m2": 5.35, "given_back_as_sides_relax_J_per_m2": {"film": 0.12, "ceramic": 0.07}, "contact_angle_degrees": 48, "metal_surface_energy_J_per_m2": 3.64, "ceramic_surface_energy_mean_of_both_faces_J_per_m2": 2.87, "first_layer_above_highest_ceramic_atom_angstrom": 2.27, "first_layer_to_nearest_ceramic_atom": {"Os–Pt": {"least_angstrom": 2.46, "mean_angstrom": 2.58, "film_atoms": 7, "film_atoms_near_the_least": 7, "near_means_within_angstrom": 0.35}, "Os–O": {"least_angstrom": 4.53, "mean_angstrom": 4.57, "film_atoms": 7, "film_atoms_near_the_least": 7, "near_means_within_angstrom": 0.35}, "Os–Co": {"least_angstrom": 5.32, "mean_angstrom": 5.5, "film_atoms": 7, "film_atoms_near_the_least": 6, "near_means_within_angstrom": 0.35}}, "in_the_top_angstrom_of_a_cell_of_the_bare_face": "1 Pt", "area_angstrom2": 47.9, "film_principal_strains": [0.0297, 0.0297], "angle_as_laid_between_film_shortest_in_plane_bond_and_face_shortest_repeat_degrees": 21.8, "k_mesh": [4, 4, 1], "crystals": ["PtCoO₂ is indexed in R-3m, with a = 2.811 Å, c = 17.763 Å, as DFT relaxed it. It started from the Materials Project's entry mp-19210, which PET-MAD relaxed first."], "structure_relaxed_by_PET_MAD": {"cell_angstrom": [[-7.028, 2.435, 0.0], [-5.623, -4.869, 0.0], [0.0, 0.0, 29.659]], "elements": ["Pt", "Pt", "Pt", "Pt", "Pt", "Pt", "Pt", "O", "O", "O", "O", "O", "O", "O", "Co", "Co", "Co", "Co", "Co", "Co", "Co", "O", "O", "O", "O", "O", "O", "O", "Pt", "Pt", "Pt", "Pt", "Pt", "Pt", "Pt", "O", "O", "O", "O", "O", "O", "O", "Co", "Co", "Co", "Co", "Co", "Co", "Co", "O", "O", "O", "O", "O", "O", "O", "Os", "Os", "Os", "Os", "Os", "Os", "Os", "Os", "Os", "Os", "Os", "Os", "Os", "Os", "Os", "Os", "Os", "Os", "Os", "Os", "Os", "Os", "Os", "Os", "Os", "Os", "Os", "Os"], "positions_angstrom": [[-8.423, -3.194, 15.478], [-6.966, -0.8, 15.418], [-5.629, -3.249, 15.38], [-4.158, -0.859, 15.411], [-9.885, -0.883, 15.436], [-1.421, -0.805, 15.471], [-5.638, 1.586, 15.46], [-8.429, -3.234, 13.335], [-7.019, -0.806, 13.304], [-5.628, -3.247, 13.27], [-4.204, -0.822, 13.301], [-9.846, -0.817, 13.32], [-1.408, -0.812, 13.331], [-5.626, 1.611, 13.329], [-9.841, -2.438, 12.358], [-8.435, -0.0, 12.358], [-7.03, -2.432, 12.342], [-5.618, -0.003, 12.348], [-4.216, -2.439, 12.337], [-2.808, 0.002, 12.357], [-7.03, 2.429, 12.349], [-4.21, 0.813, 11.386], [-8.442, -1.619, 11.385], [-7.028, -4.058, 11.382], [-5.621, -1.622, 11.376], [-11.244, -1.634, 11.381], [-2.805, -1.618, 11.384], [-7.029, 0.805, 11.385], [-4.217, 0.812, 9.377], [-8.434, -1.623, 9.377], [-7.028, -4.058, 9.377], [-5.623, -1.623, 9.377], [-11.245, -1.623, 9.377], [-2.811, -1.623, 9.377], [-7.028, 0.812, 9.377], [-4.214, 0.808, 7.394], [-8.431, -1.626, 7.394], [-7.025, -4.061, 7.394], [-5.619, -1.626, 7.394], [-11.242, -1.626, 7.394], [-2.808, -1.626, 7.394], [-7.025, 0.808, 7.394], [-8.43, -3.25, 6.388], [-7.024, -0.816, 6.388], [-5.619, -3.25, 6.388], [-4.213, -0.816, 6.388], [-9.836, -0.816, 6.388], [-1.402, -0.816, 6.388], [-5.619, 1.619, 6.388], [-9.836, -2.439, 5.5], [-8.43, -0.004, 5.5], [-7.024, -2.439, 5.5], [-5.619, -0.004, 5.5], [-4.213, -2.439, 5.5], [-2.807, -0.004, 5.5], [-7.024, 2.431, 5.5], [-14.892, -1.917, 17.757], [-12.328, -0.81, 17.828], [-9.659, 0.29, 17.734], [-12.73, -3.594, 17.747], [-10.072, -2.506, 17.696], [-14.516, 0.921, 17.791], [-17.593, -2.9, 17.776], [-15.946, -3.118, 19.84], [-13.318, -2.104, 19.848], [-10.671, -1.043, 19.839], [-8.1, -0.0, 19.837], [-11.097, -3.796, 19.851], [-15.547, -0.368, 19.86], [-12.929, 0.704, 19.852], [-14.926, -1.855, 22.003], [-12.316, -0.811, 22.003], [-9.705, 0.232, 22.003], [-12.718, -3.594, 22.003], [-10.107, -2.55, 22.003], [-14.525, 0.928, 22.003], [-17.537, -2.898, 22.003], [-15.93, -3.13, 24.159], [-13.32, -2.087, 24.159], [-10.709, -1.043, 24.159], [-8.099, 0.0, 24.159], [-11.111, -3.826, 24.159], [-15.529, -0.348, 24.159], [-12.918, 0.696, 24.159]]}, "structure_relaxed_by_DFT": {"cell_angstrom": [[-7.028, 2.435, 0.0], [-5.623, -4.869, 0.0], [0.0, 0.0, 29.659]], "elements": ["Pt", "Pt", "Pt", "Pt", "Pt", "Pt", "Pt", "O", "O", "O", "O", "O", "O", "O", "Co", "Co", "Co", "Co", "Co", "Co", "Co", "O", "O", "O", "O", "O", "O", "O", "Pt", "Pt", "Pt", "Pt", "Pt", "Pt", "Pt", "O", "O", "O", "O", "O", "O", "O", "Co", "Co", "Co", "Co", "Co", "Co", "Co", "O", "O", "O", "O", "O", "O", "O", "Os", "Os", "Os", "Os", "Os", "Os", "Os", "Os", "Os", "Os", "Os", "Os", "Os", "Os", "Os", "Os", "Os", "Os", "Os", "Os", "Os", "Os", "Os", "Os", "Os", "Os", "Os", "Os"], "positions_angstrom": [[-8.424, -3.167, 15.486], [-6.927, -0.806, 15.419], [-5.595, -3.248, 15.388], [-4.121, -0.875, 15.41], [-9.867, -0.89, 15.419], [-1.414, -0.797, 15.463], [-5.645, 1.59, 15.452], [-8.417, -3.235, 13.342], [-7.012, -0.809, 13.303], [-5.621, -3.247, 13.264], [-4.193, -0.824, 13.306], [-9.838, -0.811, 13.317], [-1.396, -0.811, 13.332], [-5.626, 1.609, 13.331], [-9.833, -2.438, 12.362], [-8.426, -0.0, 12.358], [-7.021, -2.433, 12.341], [-5.613, -0.004, 12.35], [-4.211, -2.439, 12.336], [-2.8, 0.003, 12.361], [-7.023, 2.433, 12.347], [-4.204, 0.814, 11.386], [-8.439, -1.62, 11.383], [-7.024, -4.059, 11.378], [-5.616, -1.622, 11.371], [-11.237, -1.634, 11.376], [-2.798, -1.616, 11.382], [-7.022, 0.804, 11.383], [-4.217, 0.812, 9.377], [-8.434, -1.623, 9.377], [-7.028, -4.058, 9.377], [-5.623, -1.623, 9.377], [-11.245, -1.623, 9.377], [-2.811, -1.623, 9.377], [-7.028, 0.812, 9.377], [-4.214, 0.808, 7.394], [-8.431, -1.626, 7.394], [-7.025, -4.061, 7.394], [-5.619, -1.626, 7.394], [-11.242, -1.626, 7.394], [-2.808, -1.626, 7.394], [-7.025, 0.808, 7.394], [-8.43, -3.25, 6.388], [-7.024, -0.816, 6.388], [-5.619, -3.25, 6.388], [-4.213, -0.816, 6.388], [-9.836, -0.816, 6.388], [-1.402, -0.816, 6.388], [-5.619, 1.619, 6.388], [-9.836, -2.439, 5.5], [-8.43, -0.004, 5.5], [-7.024, -2.439, 5.5], [-5.619, -0.004, 5.5], [-4.213, -2.439, 5.5], [-2.807, -0.004, 5.5], [-7.024, 2.431, 5.5], [-14.904, -1.916, 17.757], [-12.384, -0.808, 17.836], [-9.684, 0.32, 17.719], [-12.782, -3.575, 17.758], [-10.108, -2.476, 17.675], [-14.563, 0.962, 17.796], [-17.675, -2.888, 17.742], [-15.984, -3.101, 19.827], [-13.357, -2.092, 19.854], [-10.719, -1.026, 19.827], [-8.147, 0.018, 19.843], [-11.129, -3.791, 19.842], [-15.592, -0.345, 19.845], [-12.965, 0.722, 19.846], [-14.965, -1.838, 21.945], [-12.355, -0.795, 21.945], [-9.744, 0.249, 21.945], [-12.756, -3.577, 21.945], [-10.146, -2.534, 21.945], [-14.564, 0.944, 21.945], [-17.576, -2.882, 21.945], [-15.969, -3.114, 24.101], [-13.359, -2.07, 24.101], [-10.748, -1.027, 24.101], [-8.138, 0.017, 24.101], [-11.15, -3.809, 24.101], [-15.568, -0.331, 24.101], [-12.957, 0.712, 24.101]]}, "notes_on_the_results": {"known_limit": "The work to part is the strained film's, while the metal's surface energy is the unstrained one. The contact angle, the cap on the work of adhesion and any interface energy therefore mix the two, and may be biased where the strain changes the film's area by over 5%, as it does in this cell. The size of that bias wasn't calculated. There is no Hubbard U, and no spin unless the metal is a magnet, so the oxide's metal ions at the cut face may be poorly described. ", "warnings": ["The ceramic itself would cleave for less than the work of adhesion, at 5.74 J/m²."]}, "run_times": ["search of a film's placings with PET-MAD (84 atoms): 46 s on 16 vCPUs (AMD EPYC).", "r²SCAN+rVV10 relaxation of a slab, 5 runs (28 to 84 atoms): 62 to 297 s each on 16 vCPUs (AMD EPYC, Intel Xeon)."]}